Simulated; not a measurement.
{"molecule": "ScCl3(NMe3)", "what": "The cross section and rate for the ionisation of trichloro(trimethylamine)scandium by electrons, with its polarisability, in the gas", "formula": "C3H9Cl3NSc", "ligands": {"NMe3": "trimethylamine"}, "about": "Each species is calculated as one molecule in vacuum, in its lowest form found. Molecules are chosen to fill series, and some have never been made.", "series": ["The ions of MCl3(NMe3), in the gas", "The ions of ScCl3L (L neutral), in the gas"], "method": {"structure": "The lowest form found of the neutral, a singlet, from starts that the learned potential OrbMol-v2 proposed. It was relaxed in ωB97X-D3(BJ), in PySCF.", "cross_section": "The binary-encounter-Bethe (BEB) model of Kim and Rudd (Phys. Rev. A 50, 3954), a formula with no fitted constant, on the binding and kinetic energies of Hartree–Fock orbitals from PySCF 2.15.1. Those are in def2-TZVP. The level with the largest share (95%) of the orbital that ωB97X-D3(BJ)'s ion lacks is moved to ωB97M-V's vertical ionisation energy, as is any that lies above that, and the others keep Hartree–Fock's energies, which are often too deep. The rates depend strongly on those levels, so they're rougher than the peak. It's the total over all the ions that a collision gives, but leaves out excitation followed by autoionisation. Orbitals of like energies are listed together. Atoms beyond Ne have that basis uncontracted, and SBKJC core potentials, after Huo and Kim (Chem. Phys. Lett. 319, 576). Ionisation from those cores is left out.", "on_G₀W₀'s_levels": "The same sum, on ωB97X-D3(BJ)'s orbitals in that basis, with their binding energies from PySCF's G₀W₀ (density-fitted, by analytic continuation), and with no level moved. Each estimates a band of the photoelectron spectrum, without spin–orbit coupling, though beyond about 20 eV a real band often breaks up into satellites. Levels that DFT puts deeper than 40 eV only keep DFT's energies, and are marked so. A level's make-up is Löwdin's, in the free atoms' orbitals.", "dipole_and_polarisability": "ωB97M-V without its VV10 term, in PySCF, with all electrons in x2c-TZVPPall and diffuse functions. The polarisability is the electronic part alone, from the dipole in small static fields."}, "checks_against_measurements": ["On 1 measured peak cross section of a transition metal's compound, BEB on Hartree–Fock's levels is off by 0.30 Å² (2.0%), but that is too few to judge. BEB on G₀W₀'s levels is off by 9.7%.", "The rates, and the cross sections away from the peak, aren't checked.", "On 23 measured first photoelectron bands of transition metals' compounds (mostly closed shells), G₀W₀ is off by a mean of 0.25 eV (2.6%) and at most 0.7 eV, which passes the limit of 5% that was set beforehand. Their deeper levels aren't checked.", "On 16 measured polarisabilities (of hydrides, halides, three metallocenes and OsO4), ωB97M-V is off by a mean of 0.31 Å³ (3.6%), which passes the limit of 6% that was set beforehand, as do its trends. It had no case like this one, so this counts as unchecked."], "vertical_ionisation_energy_eV": {"ωB97M-V": 10.83, "PBE0-D3(BJ)": 10.28, "r²SCAN-D4": 10.01, "B2GP-PLYP-D3(BJ)": 10.64}, "Hartree–Fock_orbitals_[binding_eV,kinetic_eV,electrons]": [[11.7, 23.3, 2, "moved to the ionisation energy"], [12.2, 22.8, 6], [12.4, 22.1, 4], [12.9, 42.1, 2], [13.0, 27.1, 4], [13.6, 23.8, 2], [15.2, 35.2, 4], [15.5, 29.6, 2], [16.4, 27.9, 4], [18.7, 31.2, 4], [19.5, 27.9, 2], [23.6, 38.8, 2], [27.4, 36.8, 4], [28.4, 15.7, 6], [35.3, 46.9, 2], [45.4, 56.8, 6], [73.2, 32.6, 2], [307.4, 435.9, 6], [425.7, 601.9, 2]], "BEB_cross_section_Å²": {"12 eV": 0.153, "15 eV": 2.41, "20 eV": 7.35, "30 eV": 14.5, "50 eV": 20.5, "70 eV": 21.8, "100 eV": 21.2, "200 eV": 16.8, "500 eV": 9.83, "1000 eV": 5.95}, "its_peak": {"eV": 75, "Å²": 21.8}, "BEB_rate_coefficient_for_Maxwellian_electrons_m³_per_s": {"kT = 2 eV": {"value": 3.2e-16, "with_the_methods'_highest_and_lowest_ionisation_energies": [3.2e-16, 3.7e-16]}, "kT = 3 eV": {"value": 3.3e-15, "with_the_methods'_highest_and_lowest_ionisation_energies": [3.3e-15, 3.6e-15]}, "kT = 5 eV": {"value": 2.5e-14, "with_the_methods'_highest_and_lowest_ionisation_energies": [2.5e-14, 2.6e-14]}, "kT = 10 eV": {"value": 1.4e-13, "with_the_methods'_highest_and_lowest_ionisation_energies": [1.4e-13, 1.5e-13]}}, "on_G₀W₀'s_levels": {"G₀W₀_levels_[binding_eV,kinetic_eV,electrons,make-up]": [[11.0, 23.6, 2, "99% Cl 3p"], [11.4, 23.7, 6, "91% Cl 3p"], [11.6, 22.9, 4, "89% Cl 3p"], [11.7, 43.1, 2, "49% N 2p, 20% H 1s"], [12.0, 28.6, 4, "87% Cl 3p"], [12.6, 24.5, 2, "87% Cl 3p"], [14.4, 35.3, 4, "50% C 2p, 29% H 1s"], [14.6, 30.2, 2, "58% C 2p, 40% H 1s"], [15.5, 28.5, 4, "60% C 2p, 34% H 1s"], [17.4, 32.2, 4, "48% C 2p, 23% H 1s"], [17.8, 27.8, 2, "47% C 2p, 25% N 2p"], [21.3, 39.8, 2, "36% H 1s, 25% C 2s"], [23.7, 16.0, 6, "88% Cl 3s"], [24.3, 37.7, 4, "46% C 2s, 28% H 1s"], [30.3, 47.7, 2, "44% N 2s, 24% C 2s"], [39.5, 56.2, 6, "98% Sc 3p"], [62.7, 32.2, 2, "98% Sc 3s", "DFT's"], [281.3, 435.5, 6, "99% C 1s", "DFT's"], [394.5, 601.4, 2, "100% N 1s", "DFT's"]], "BEB_cross_section_Å²": {"12 eV": 0.425, "15 eV": 3.56, "20 eV": 9.26, "30 eV": 17.2, "50 eV": 23.5, "70 eV": 24.7, "100 eV": 23.9, "200 eV": 18.7, "500 eV": 10.9, "1000 eV": 6.55}, "its_peak": {"eV": 72, "Å²": 24.7}, "BEB_rate_coefficient_for_Maxwellian_electrons_m³_per_s": {"kT = 2 eV": 4.8e-16, "kT = 3 eV": 4.5e-15, "kT = 5 eV": 3.2e-14, "kT = 10 eV": 1.7e-13}, "agreement": "Its first level, at 11.00 eV, is 2% above ωB97M-V's vertical ionisation energy without its spin–orbit shift. Its peak is 13% above that on Hartree–Fock's levels, and its rate at kT = 3 eV is 38% above theirs."}, "in_ωB97M-V": {"dipole_moment_D": 6.22, "mean_polarisability_Å³": 17.9}, "atoms_in_ωB97X-D3(BJ)_Å": "Sc 0.000 0.000 0.000; Cl -0.793 1.984 -0.864; Cl 1.690 0.129 1.563; Cl -1.515 -1.721 0.236; C 0.228 -0.899 -2.891; N 1.155 -0.744 -1.750; C 1.755 -2.046 -1.390; C 2.210 0.239 -2.071; H -0.225 0.073 -3.127; H 0.770 -1.276 -3.776; H -0.566 -1.609 -2.622; H 2.337 -2.448 -2.238; H 2.416 -1.916 -0.523; H 0.957 -2.755 -1.127; H 1.747 1.207 -2.308; H 2.872 0.362 -1.203; H 2.803 -0.104 -2.937", "run_times": ["ωB97X-D3(BJ) relaxations of a neutral species, with its vibrations, and its single points in four functionals and with spin–orbit coupling, and its ions at that structure, its Hartree–Fock orbitals and its dipole in small fields, in PySCF (17 atoms): 1,339 s on 8 vCPUs (AMD EPYC).", "ωB97X-D3(BJ) single points of a neutral and its cation, with the neutral's Hartree–Fock orbitals and G0W0 levels, in PySCF (17 atoms): 255 s on 8 vCPUs (Intel Xeon)."]}